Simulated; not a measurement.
{"subject": "Segregation of Pd to the coincidence interface of Rh(111) with Ti-terminated TiN(111)", "series": ["Guests at the coincidence interface of Rh(111) with Ti-terminated TiN(111), in which the guest changes", "Pd at the interfaces of Rh (fcc), in which the other material or the faces that meet changes"], "method": "Plane-wave PAW r²SCAN, at a cutoff of 510 eV, with no spin–orbit coupling, zero-point energy or entropy. The periodic cell has 187 sites and one guest for every 1.00 nm² of the interface, 10.7 Å from its images. Its size is fixed, and its second interface, whose atoms are held, is 13.2 Å away across the Rh. The learned potential PET-MAD proposed forms at the interface from 27 starts. r²SCAN relaxed 12 of those forms, mostly the likeliest to be lowest. The perfect crystal, in a cell of 108 sites, was searched likewise. The starts had the guest both on sites and in holes, and an atom that it replaces goes to the perfect crystal. A guest beside a vacancy wasn't tried, and a large one may lie lower there. Nor was it tried on the sites of the TiN or inside that, where it may lie lower. Relaxations ran to 0.015 eV/Å, looser than the program's default, on 4 k-points with a Gaussian smearing of 0.25 eV. Each energy is a single point on 25 k-points, at a smearing of 0.15 eV, with a search for lower electronic states, extrapolated to no smearing. In those the program solves a few k-points and interpolates to the rest, which isn't its default, and the search's trials take a coarser mesh. The other cells' meshes are about as dense. The other methods are such single points on r²SCAN's lowest structures, scaled to their own volume of Rh: PBEsol (480 eV, lengths × 0.9943) and RPBE (480 eV, lengths × 1.0142). Neighbours are an element's atoms up to 1.25 times as far as its nearest. A segregation energy is a form's energy less that of the guest's lowest form in the perfect crystal, so a negative one means that the interface binds it. Whether the guest would dissolve or precipitate isn't tested.", "known_errors": "In our tests on 6 cases at interfaces, twice the area moved the lowest segregation energy by 0.04 eV on average (8% of the mean size, and at most 0.11 eV), and the change in the work of separation by 0.07 eV on average (8% of the mean size, and at most 0.18 eV). Harder searches on other potentials found a form over 0.05 eV lower, in the bulk or at the interface, in none of 20 random cases, and on the faces in 4 of 20. None of those tests had a compound wire or SiO2. ", "lab_check": "Too few measurements could be compared to pass or fail our segregation energies at interfaces. Against the only one, a loosely measured enthalpy at Al's interface with Al₂O₃, r²SCAN bound the guest too weakly, by 57% of the measured size.", "clean_interface": {"method": "r²SCAN", "surface_cells_of_wire_and_partner": [16, 13], "angle_between_their_shortest_lattice_vectors_deg": 13.9, "wire_strain_percent": 0, "partner_principal_strains_percent": [-0.4, -0.4], "wire_thickness_A": 13.2, "partner_thickness_A": 9.4, "wire_atoms_in_a_full_layer": 16, "wire_atoms_added_at_the_interface": 0, "wires_outer_layers": [{"atoms": 16, "spacing_from_the_partners_first_layer_A": 2.15}], "pairs_across_the_interface": {"Rh-N": {"shortest_A": 3.32}, "Rh-Ti": {"shortest_A": 2.34, "within_3.62_A": {"pairs_per_nm2": 54.0, "mean_A": 2.91}}}, "work_of_separation_J_m2": 5.56, "work_of_parting_one_layer_within_the_wire_J_m2": 3.4, "found_by": "learned potentials' searches over translations and the number of the wire's atoms, with the lowest forms relaxed in r²SCAN. The orientation and termination were chosen, and the interface was kept sharp."}, "in_the_perfect_crystal": [{"form": "in place of Rh", "r²SCAN": {"site_without_the_guest": {"neighbours": "12 Rh at a mean 2.69 Å", "Voronoi_volume_A3": 13.7}, "guest_to_neighbours_A": {"Rh": [2.71, 2.71, 2.71, 2.71, 2.71, 2.71, 2.71, 2.71, 2.71, 2.71, 2.71, 2.71]}, "guest_Voronoi_volume_A3": 14.0, "largest_move_of_the_host_A": 0.02, "guest_Bader_charge_e": -0.09, "guest_Hirshfeld_moment_muB": 0.0}, "PBEsol": {"guest_Hirshfeld_moment_muB": 0.0}, "RPBE": {"guest_Hirshfeld_moment_muB": 0.0}}], "at_the_interface": [{"form": "in place of Rh, 3.3 Å from the plane", "such_places_per_nm2": 3.0, "r²SCAN": {"site_without_the_guest": {"neighbours": "12 Rh at a mean 2.71 Å", "Voronoi_volume_A3": 14.0}, "guest_to_neighbours_A": {"Rh": [2.68, 2.7, 2.71, 2.71, 2.73, 2.73, 2.74, 2.74, 2.74, 2.75, 2.76, 2.78]}, "guest_Voronoi_volume_A3": 14.4, "largest_move_of_the_host_A": 0.04, "guest_Bader_charge_e": -0.11, "guest_Hirshfeld_moment_muB": 0.0, "segregation_energy_eV": -0.17}, "RPBE": {"guest_Hirshfeld_moment_muB": 0.0}}, {"form": "in place of Rh, 3.3 Å from the plane", "such_places_per_nm2": 3.0, "r²SCAN": {"site_without_the_guest": {"neighbours": "12 Rh at a mean 2.70 Å", "Voronoi_volume_A3": 13.9}, "guest_to_neighbours_A": {"Rh": [2.68, 2.69, 2.69, 2.69, 2.71, 2.72, 2.72, 2.73, 2.73, 2.73, 2.77, 2.79]}, "guest_Voronoi_volume_A3": 14.3, "largest_move_of_the_host_A": 0.03, "guest_Bader_charge_e": -0.1, "guest_Hirshfeld_moment_muB": 0.0, "segregation_energy_eV": -0.17}}, {"form": "in place of Rh, 3.3 Å from the plane", "such_places_per_nm2": 3.0, "r²SCAN": {"site_without_the_guest": {"neighbours": "12 Rh at a mean 2.71 Å", "Voronoi_volume_A3": 14.0}, "guest_to_neighbours_A": {"Rh": [2.69, 2.69, 2.7, 2.7, 2.72, 2.72, 2.73, 2.73, 2.74, 2.75, 2.79, 2.79]}, "guest_Voronoi_volume_A3": 14.4, "largest_move_of_the_host_A": 0.03, "guest_Bader_charge_e": -0.1, "guest_Hirshfeld_moment_muB": 0.0, "segregation_energy_eV": -0.17}}, {"form": "in place of Rh, 3.3 Å from the plane", "such_places_per_nm2": 3.0, "r²SCAN": {"site_without_the_guest": {"neighbours": "12 Rh at a mean 2.70 Å", "Voronoi_volume_A3": 13.9}, "guest_to_neighbours_A": {"Rh": [2.69, 2.7, 2.7, 2.71, 2.71, 2.71, 2.72, 2.72, 2.73, 2.73, 2.74, 2.76]}, "guest_Voronoi_volume_A3": 14.2, "largest_move_of_the_host_A": 0.04, "guest_Bader_charge_e": -0.1, "guest_Hirshfeld_moment_muB": 0.0, "segregation_energy_eV": -0.16}}, {"form": "in place of Rh, 3.4 Å from the plane", "such_places_per_nm2": 3.0, "r²SCAN": {"site_without_the_guest": {"neighbours": "12 Rh at a mean 2.70 Å", "Voronoi_volume_A3": 13.9}, "guest_to_neighbours_A": {"Rh": [2.66, 2.68, 2.68, 2.7, 2.71, 2.72, 2.72, 2.73, 2.73, 2.74, 2.77, 2.8]}, "guest_Voronoi_volume_A3": 14.2, "largest_move_of_the_host_A": 0.03, "guest_Bader_charge_e": -0.1, "guest_Hirshfeld_moment_muB": 0.0, "segregation_energy_eV": -0.16}}, {"form": "in place of Rh, 1.1 Å from the plane", "such_places_per_nm2": 3.0, "r²SCAN": {"site_without_the_guest": {"neighbours": "2 Ti at a mean 2.62 Å, 9 Rh at a mean 2.72 Å and 3 N at a mean 3.88 Å", "Voronoi_volume_A3": 14.2}, "guest_to_neighbours_A": {"Ti": [2.52, 2.79], "Rh": [2.63, 2.7, 2.7, 2.73, 2.74, 2.76, 2.76, 2.76, 2.8], "N": [3.38, 4.06, 4.22]}, "guest_Voronoi_volume_A3": 14.6, "largest_move_of_the_host_A": 0.04, "guest_Bader_charge_e": -0.51, "guest_Hirshfeld_moment_muB": 0.0, "segregation_energy_eV": -0.15}}, {"form": "in place of Rh, 1.1 Å from the plane (the roomiest site)", "such_places_per_nm2": 3.0, "r²SCAN": {"site_without_the_guest": {"neighbours": "2 Ti at a mean 2.62 Å, 9 Rh at a mean 2.71 Å and 2 N at a mean 3.71 Å", "Voronoi_volume_A3": 14.2}, "guest_to_neighbours_A": {"Ti": [2.52, 2.79, 3.14], "Rh": [2.64, 2.67, 2.7, 2.72, 2.73, 2.74, 2.77, 2.79, 2.82], "N": [3.37, 4.04]}, "guest_Voronoi_volume_A3": 14.5, "largest_move_of_the_host_A": 0.04, "guest_Bader_charge_e": -0.5, "guest_Hirshfeld_moment_muB": 0.0, "segregation_energy_eV": -0.13}}, {"form": "in place of Rh, 3.4 Å from the plane (the tightest site)", "such_places_per_nm2": 1.0, "r²SCAN": {"site_without_the_guest": {"neighbours": "12 Rh at a mean 2.68 Å", "Voronoi_volume_A3": 13.7}, "guest_to_neighbours_A": {"Rh": [2.67, 2.67, 2.67, 2.69, 2.69, 2.69, 2.71, 2.71, 2.71, 2.73, 2.74, 2.74]}, "guest_Voronoi_volume_A3": 14.0, "largest_move_of_the_host_A": 0.03, "guest_Bader_charge_e": -0.1, "guest_Hirshfeld_moment_muB": 0.0, "segregation_energy_eV": -0.12}}], "lowest_form": {"segregation_energy_eV": {"r²SCAN": -0.17, "RPBE": -0.15}, "agreement": "The methods agree on the sign. In r²SCAN and RPBE the interface binds the guest. They span 0.02 eV, or 12% of the largest."}, "cohesion": {"method": "The cell is parted between its two materials by 13 Å of vacuum, with a dipole correction, and relaxed. The change in the work of separation is the guest's energy on the faces less that in its lowest form at the interface (Rice and Wang's measure), so a positive one strengthens it and a negative one embrittles it. This is ideal brittle parting, with no plasticity, and it matters only as far as the guest gathers there. r²SCAN relaxed 4 of the potential's forms on the faces. The two materials stay joined at the cell's second interface.", "lab_check": "This sort missed its lab check, of the sign of a guest's effect on adhesion. With the guest in the lowest form that counted on either face, r²SCAN (in some cases r²SCAN+rVV10) had the right sign in 12 of 13 cases where it lowers a measured adhesion, and in 6 of 11 where it raises one (3 of 11 before we found values on oxides' faces unsound, and stopped counting them). With the guest kept on the wire's face those were 9 of 13 and 9 of 11. Most of the measurements are loose, and a bare face can be far more reactive than a real one.", "doubts": ["Some of these results are doubtful; see the notes after them."], "with_the_guest_on_the_face_of_the_wire": {"form": "in place of Rh, in the outermost plane of the face of Rh", "r²SCAN": {"site_without_the_guest": {"neighbours": "9 Rh at a mean 2.68 Å"}, "guest_to_neighbours_A": {"Rh": [2.72, 2.72, 2.72, 2.72, 2.72, 2.72, 2.76, 2.77, 2.77]}, "largest_move_of_the_host_A": 0.03, "guest_Bader_charge_e": -0.13, "guest_Hirshfeld_moment_muB": 0.09, "change_in_work_function_eV": 0.0, "segregation_energy_eV": -0.48}, "PBEsol": {"guest_Hirshfeld_moment_muB": 0.0}, "RPBE": {"guest_Hirshfeld_moment_muB": 0.0}, "change_in_work_of_separation_eV_per_guest": {"r²SCAN": -0.3, "RPBE": -0.31}}, "with_the_guest_on_the_face_of_the_other_material": {"form": "added, 1.9 Å beyond the outermost plane of the face of TiN", "r²SCAN": {"guest_to_neighbours_A": {"Ti": [2.56, 2.56, 2.56], "N": [3.49, 3.49, 3.49]}, "largest_move_of_the_host_A": 0.01, "guest_Bader_charge_e": -1.03, "guest_Hirshfeld_moment_muB": 0.23, "change_in_work_function_eV": -0.21}, "PBEsol": {"guest_Hirshfeld_moment_muB": 0.07}, "RPBE": {"guest_Hirshfeld_moment_muB": 0.17}}, "notes_on_the_results": {"doubts": ["In r²SCAN, PBEsol and RPBE, on the faces, the cell without the guest is magnetic, and the guest can change its moments.", "The clean Rh parts more easily within itself, so this isn't where the joint would break, and its own atoms may also gain by staying on the other face."]}}, "structure": {"about": "The lowest form at the interface, relaxed in r²SCAN, in Å, from the guest outwards. The interface is normal to z.", "cell": [[10.749, 0.0, 0.0], [-5.375, 9.309, 0.0], [5.375, -3.103, 22.64]], "atoms": "Pd 0.00 0.00 0.00; Rh -2.68 0.02 -0.07; Rh 1.33 -2.35 -0.03; Rh 2.71 0.03 -0.02; Rh 1.33 2.36 -0.02; Rh -0.01 -1.55 -2.24; Rh 1.34 0.80 -2.24; Rh -1.35 0.80 -2.24; Rh -1.30 -0.86 2.25; Rh -1.36 -2.38 -0.05; Rh -1.37 2.38 -0.03; Rh -0.01 1.53 2.30; Rh 1.38 -0.75 2.30; Rh -2.62 1.54 2.23; Rh 2.66 -1.52 -2.22; Rh -2.68 -1.54 -2.24; Rh 2.64 1.58 2.27; Rh -0.01 3.12 -2.22; Rh -0.05 -3.15 2.23; Rh -3.95 -0.79 2.11; Rh 4.00 -2.28 -0.06; Rh 2.67 -3.02 2.24; Ti -1.58 0.12 4.37; Rh 1.23 3.89 2.22; Ti 1.33 0.79 4.39; Rh 1.32 -3.87 -2.23; Rh -4.04 -2.31 -0.09; Rh -4.02 2.35 -0.04; Rh 2.67 3.11 -2.23; Rh 4.02 0.79 -2.23; Rh -4.03 0.80 -2.24; Rh -1.34 -0.77 -4.42; Rh -1.36 -3.88 -2.24; Rh 1.34 -0.76 -4.42; Rh -0.02 1.56 -4.42; Rh 4.08 -0.67 2.22; Rh -2.70 3.13 -2.23; Rh -2.76 -3.15 2.11; Rh -1.38 3.97 2.24; Ti 0.53 -2.05 4.36; Ti -0.72 2.90 4.36; Rh 2.66 -4.63 -0.04; Rh 2.66 4.63 -0.06; Rh -5.35 0.04 -0.05; Rh 0.00 -3.10 -4.42; Rh 2.67 1.57 -4.42; Rh -2.70 1.57 -4.42; N 0.07 -0.38 5.54; Ti -2.32 -2.73 4.36; Ti 3.37 -1.39 4.36; Rh -5.30 1.55 2.24; Rh 4.01 -3.85 -2.24; Rh 5.36 -1.53 -2.24; Rh 4.02 -0.74 -4.41; Rh 2.68 -3.08 -4.42; Rh -4.03 -0.75 -4.41; Rh -2.70 -3.10 -4.41; Rh 1.32 3.89 -4.41; Rh -1.37 3.89 -4.42; Rh -4.04 3.89 2.27; Ti 2.20 3.65 4.36; Ti -3.66 2.25 4.37; N 0.94 2.47 5.54; N -1.99 1.77 5.56; Ti 4.19 1.52 4.35; N -2.84 -1.09 5.51; N 2.98 0.29 5.54; N -0.72 -3.25 5.55; Rh 5.35 -3.00 2.11; N 2.14 -2.57 5.56; Ti -0.29 -4.92 4.37; Rh -5.38 3.11 -2.23; Rh 0.01 0.00 -6.61; Ti 2.57 -4.26 4.37; Ti -0.32 1.28 6.76; Ti -1.15 -1.58 6.75; Ti 1.73 -0.89 6.76; Rh 5.33 -4.62 -0.05; Rh -6.71 2.34 -0.03; Rh -2.66 -0.01 -6.59; Rh -5.39 4.64 -0.04; Rh -1.33 -2.34 -6.59; Rh 1.31 2.33 -6.61; Rh 2.68 0.04 -6.61; Rh 1.35 -2.30 -6.62; Rh -5.38 1.58 -4.42; Rh -4.04 3.89 -4.43; Rh -1.35 2.32 -6.62; N 3.84 3.18 5.56; N -4.89 1.04 5.55; Ti -3.23 0.56 6.74; Ti 2.58 1.98 6.76; Rh 5.35 -3.08 -4.41; Ti 6.20 -0.60 4.36; N 5.04 -1.87 5.51; Ti 0.91 -3.75 6.75; Ti 5.48 -3.60 4.36; N 1.33 -5.41 5.58; Ti -2.39 3.43 6.75; Rh -4.04 -2.31 -6.55; Rh 4.02 -2.27 -6.59; Rh 6.70 -3.87 -2.24; Rh -0.05 4.66 -6.59; Rh -4.02 2.34 -6.62; Rh -6.78 3.84 2.24; N 1.33 0.79 8.00; N -1.57 0.09 7.99; Ti 4.63 -0.17 6.74; N 0.49 -2.07 8.00; Ti 3.81 -3.04 6.74; N 4.23 -4.72 5.55; Rh -5.37 0.05 -6.59; Rh -2.71 4.69 -6.63; N -0.73 2.95 8.00; N -2.39 -2.79 7.98; N 3.39 -1.36 7.99; Rh -6.73 3.89 -4.42; Ti -5.28 2.70 6.75; Rh -1.32 0.72 -8.88; Rh 0.01 -1.61 -8.88; Rh 1.33 0.79 -8.91; N -3.63 2.23 8.01; N 4.23 1.50 8.00; Ti 0.08 -0.39 9.24; Rh -2.68 -1.62 -8.75; Rh 2.73 -1.47 -8.88; N 2.57 -4.22 8.01; N -0.32 -4.94 8.01; Rh -0.09 3.14 -8.88; Ti 0.93 2.47 9.24; Ti -1.97 1.76 9.25; Ti 2.98 0.30 9.24; Ti -2.81 -1.11 9.24; Rh -5.40 4.66 -6.62; Rh -3.94 0.79 -8.87; Rh -6.75 2.35 -6.62; Ti 6.70 -2.31 6.71; Ti 2.14 -2.55 9.25; Rh -2.70 3.16 -8.92; Ti -0.75 -3.27 9.26; N 7.16 -3.97 5.51; N 6.29 -0.64 7.98; N 5.47 -3.50 7.98; Ti 5.89 -5.18 6.74; Rh -5.32 -1.47 -8.75; Ti 3.81 3.17 9.25; N -0.32 1.29 10.46; Rh -1.41 5.54 -8.87; N -1.18 -1.59 10.43; N 1.72 -0.88 10.46; Ti 5.05 -1.84 9.24; Ti 1.33 -5.41 9.28; Rh -5.35 3.10 -8.92; N -3.20 0.54 10.44; N 2.59 1.97 10.46; Ti 5.89 1.02 9.25; Ti 0.09 -0.36 -11.01; Rh -6.68 0.85 -8.88; N 0.88 -3.76 10.49; Ti 4.23 -4.69 9.25; Rh -4.08 5.43 -8.92; Ti 0.95 2.44 -11.01; Ti -1.99 1.78 -11.00; Ti 2.95 0.30 -11.01; Ti -2.82 -1.02 -11.01; N 4.65 -0.18 10.43; Rh -8.11 4.65 -6.59; Ti 2.13 -2.58 -11.00; N 3.81 -3.01 10.44; Ti 8.78 -4.46 6.74; Ti -1.13 4.57 -11.01; N -5.25 2.67 10.49; Ti -4.92 1.03 -11.01; Ti 7.13 -3.98 9.24; N 7.54 -5.65 7.99; Ti -4.04 3.89 -11.03; N 2.99 -5.85 10.49; Rh -6.78 5.35 -8.87; Rh -8.16 3.13 -8.88; Ti -5.77 -1.89 -11.01; N 6.71 -2.31 10.41; N 5.89 -5.15 10.43; Ti -6.90 3.17 -11.00; Ti -6.09 6.08 -11.01; Rh -9.51 5.47 -8.75; N 8.76 -4.47 10.44; Ti -8.92 5.29 -11.01"}, "notes_on_the_results": {"doubts": ["In PBEsol, at the interface, there's no value. Another form or spin state lies over 0.05 eV below r²SCAN's lowest there, in that method."]}, "run_times": ["relaxations with the learned potential PET-MAD, which propose the guest's sites, 3 runs (108 to 187 atoms): 128 to 246 s each on 16 vCPUs (AMD EPYC).", "r²SCAN relaxation, 3 runs (108 to 109 atoms): 135 to 272 s each on 8 vCPUs (AMD EPYC, AMD EPYC 9755).", "r²SCAN single point, with a search for lower electronic states, in the DFT code, 3 runs (108 to 187 atoms): 35 to 129 s each on one H200.", "r²SCAN single point, with a search for lower electronic states, in the DFT code, 8 runs (108 to 187 atoms): 534 to 5,986 s each on 16 vCPUs (AMD EPYC, Intel Xeon).", "PBEsol stresses of the perfect crystal, for its lattice, in the DFT code (1 atoms): 6 s on 16 vCPUs (AMD EPYC).", "PBEsol single point, with a search for lower electronic states, in the DFT code (108 atoms): 232 s on 16 vCPUs (Intel Xeon).", "PBEsol single point, with a search for lower electronic states, in the DFT code, 5 runs (108 to 188 atoms): 25 to 83 s each on one H100.", "RPBE stresses of the perfect crystal, for its lattice, in the DFT code (1 atoms): 5 s on 16 vCPUs (AMD EPYC).", "RPBE single point, with a search for lower electronic states, in the DFT code (108 atoms): 216 s on 16 vCPUs (Intel Xeon).", "RPBE single point, with a search for lower electronic states, in the DFT code, 2 runs (108 to 187 atoms): 24 to 74 s each on one H200.", "r²SCAN relaxation (187 atoms): 13 s on one H200.", "r²SCAN relaxation, 13 runs (187 atoms): 201 to 672 s each on 16 vCPUs (AMD EPYC, Intel Xeon, Intel Xeon 6975P-C, Intel Xeon Platinum 8488C).", "r²SCAN single point, with a search for lower electronic states, in the DFT code, in which at least one calculation stopped for want of memory: 177 s on 16 vCPUs (Intel Xeon).", "r²SCAN single point, with a search for lower electronic states, in the DFT code (187 atoms): 1,293 s on 32 vCPUs (AMD EPYC).", "PBEsol single point, with a search for lower electronic states, in the DFT code, 2 runs (187 atoms): 68 to 77 s each on one H200.", "RPBE single point, with a search for lower electronic states, in the DFT code, 5 runs (187 to 188 atoms): 45 to 80 s each on one H100.", "r²SCAN relaxation, 6 runs (187 to 188 atoms): 55 to 74 s each on one H100.", "r²SCAN single point, with a search for lower electronic states, in the DFT code, 4 runs (187 to 188 atoms): 92 to 106 s each on one H100."]}